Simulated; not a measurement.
{"material": "amorphous Si₅₈Al₄₂ oxide", "nominal_atomic_percent": {"Al": 15.05, "O": 64.16, "Si": 20.79}, "how_its_cells_were_made": "The learned potential PET-MAD-S 1.6 cooled 6 melts of about 101 atoms (starting temperature 3700 to 4300 K) at 82 to 95 K/ps, with its pressure corrected to DFT's, to 45% of their starting temperature, and then to 300 K in a few ps. VASP, in r²SCAN+rVV10 without spin, then relaxed each glass's atoms and volume at 0 K. Springs kept the hot anions from pairing. So fast a quench leaves more disorder than a real glass has, and the composition may really crystallise or unmix.", "cell": "Number 3 of 6. One cell's values scatter about the glass's.", "atoms_in_the_cell": {"Al": 16, "O": 66, "Si": 21}, "structure": {"method": "A learned potential's quench, last relaxed in r²SCAN+rVV10 by our DFT code.", "cubic_cell_side_angstrom": 11.434, "positions_angstrom": {"Al": [[9.24, 9.81, 6.05], [4.05, 1.9, 8.56], [5.81, 4.57, 3.95], [10.94, 5.58, 4.95], [7.77, 1.81, 4.5], [8.22, 3.96, 5.88], [2.47, 8.84, 1.87], [5.32, 7.43, 4.7], [1.76, 5.51, 1.39], [10.66, 10.17, 3.87], [8.84, 4.22, 3.02], [4.79, 4.46, 1.14], [7.15, 10.13, 4.44], [5.18, 7.14, 8.54], [6.74, 6.49, 2.15], [8.13, 6.92, 9.54]], "O": [[2.09, 4.45, 2.7], [2.81, 4.35, 6.92], [10.2, 0.29, 10.49], [8.92, 9.8, 4.27], [11.17, 8.69, 7.96], [1.15, 2.25, 6.71], [8.61, 2.18, 6.1], [10.15, 7.75, 1.19], [6.93, 3.09, 9.39], [9.43, 11.27, 6.9], [7.29, 9.68, 6.22], [5.69, 9.17, 4.01], [0.71, 11.12, 7.39], [9.01, 8.16, 6.78], [4.17, 0.66, 0.59], [6.94, 7.71, 8.3], [4.42, 8.49, 7.8], [8.13, 7.91, 10.88], [7.66, 0.76, 10.75], [10.94, 6.49, 6.41], [10.98, 6.49, 3.45], [2.98, 0.78, 7.91], [3.36, 2.52, 10.06], [4.99, 4.82, 5.47], [5.26, 5.29, 8.05], [0.13, 9.1, 2.89], [2.75, 1.84, 2.34], [3.37, 5.49, 0.58], [3.96, 10.12, 5.65], [0.66, 4.35, 5.23], [2.82, 2.91, 4.75], [9.61, 4.41, 1.5], [8.78, 10.03, 0.67], [3.86, 7.46, 5.57], [5.28, 3.07, 0.31], [6.99, 3.39, 4.69], [0.73, 1.52, 9.21], [7.12, 5.57, 9.78], [9.31, 4.76, 4.72], [7.68, 7.92, 2.01], [10.77, 0.4, 3.48], [1.96, 8.86, 6.71], [7.37, 0.88, 8.09], [4.93, 2.89, 7.43], [7.24, 4.87, 2.68], [6.72, 7.16, 5.72], [4.22, 11.3, 3.18], [11.26, 2.49, 1.86], [11.04, 9.67, 5.58], [1.35, 7.28, 1.68], [4.57, 3.8, 2.82], [9.65, 6.65, 8.8], [5.33, 1.16, 9.74], [4.52, 7.01, 10.09], [9.69, 1.98, 8.5], [5.65, 6.04, 0.82], [9.05, 2.43, 3.39], [9.17, 0.97, 1.4], [0.56, 4.75, 0.45], [3.78, 8.13, 0.93], [2.27, 10.58, 1.54], [7.0, 0.36, 4.24], [7.7, 4.61, 7.34], [3.13, 8.89, 3.47], [10.48, 2.91, 10.81], [5.5, 6.35, 3.4]], "Si": [[0.58, 9.61, 6.92], [3.54, 8.75, 6.48], [4.45, 1.9, 11.05], [3.27, 0.35, 1.91], [4.44, 4.32, 6.86], [6.77, 4.52, 8.64], [7.35, 8.15, 6.77], [1.81, 3.5, 5.91], [4.17, 9.94, 4.04], [10.16, 1.52, 2.53], [10.67, 1.69, 9.78], [11.27, 7.61, 2.35], [8.82, 1.19, 7.41], [8.69, 8.41, 0.84], [1.41, 1.07, 7.8], [10.85, 3.68, 0.77], [10.32, 7.36, 7.56], [6.93, 1.48, 9.51], [8.95, 0.09, 0.08], [2.98, 3.22, 3.18], [4.3, 6.85, 0.19]]}}, "density": {"method": "The volume that VASP's r²SCAN+rVV10 gave after the learned potential's quench.", "known_error": "It was 4% from the measured density (root mean square) in 45 oxide glasses and dense films.", "g_per_cm3": 2.31}, "thermal_conductivity": {"method": "Calculated by the harmonic theory of Allen and Feldman, in r²SCAN+rVV10 without spin, by our plane-wave PAW DFT code. That relaxed the cell's atoms again at its volume, to 0.003 eV/Å, and found its force constants by perturbation theory, at 500 eV and Γ. They were interpolated to 4×4×4 wavevectors, with the long-ranged forces of the Born charges. A mode's diffusivity sums its couplings to the others by the heat flux, and we gave that sum's delta function a Gaussian's standard deviation of 1.5 meV, which is four spacings of the lower half of the modes. The modes have Bose–Einstein statistics, and the structure is frozen at every temperature. Anharmonicity, the long free paths of sound waves, any electrons' heat and a film's interfaces are left out.", "known_error": "It usually reads low, and it failed its check on films. For about 55 bulk oxide glasses at room temperature, it gave a median 0.8 of the measured value, and 0.65 to 1.1 for eight in ten. About a quarter of those were measured as diffusivities, which we multiplied by our own heat capacities. For 19 oxide and nitride films the median was 0.8 too, but that range was 0.5 to 1.6, and it predicted the changes between one laboratory's films no better than assuming none. In–Zn and In–Ga–Zn oxides read 0.45 to 0.75, and no oxide of Hf or Zr could be checked. Other temperatures are nearly unchecked, and the cold values can be much lower still, as Si₃N₄'s was at 100 K.", "at_300_k_w_per_m_k": 0.907, "along_x_y_and_z_at_300_k_w_per_m_k": [0.852, 0.927, 0.943], "by_temperature_w_per_m_k": {"100 K": 0.44, "150 K": 0.618, "200 K": 0.744, "250 K": 0.837, "300 K": 0.907, "400 K": 1.0, "500 K": 1.06, "600 K": 1.1}}, "dielectric_response": {"method": "Perturbation theory in r²SCAN+rVV10 by our DFT code, on a shifted 2×2×2 mesh, with the ions' part from the harmonic modes at Γ. One soft mode can dominate that part in a cell.", "known_error": "These weren't themselves checked against measurements. In 356 oxide cells both constants were a median 2% above those of a method in VASP, whose static constant erred by about 25% against measured oxides. That one was 1.6 to 1.8 times too high for five of nine films with much La or Zr, and only 0.4 to 0.6 of the four highest measured constants, those of Nb₂O₅, SrTa₂O₆, LaLuO₃ and a bismuth borate.", "electronic_dielectric_constant": 2.23, "static_dielectric_constant": 4.44, "mean_born_charges_e": {"Al": 2.62, "O": -1.63, "Si": 3.14}}, "run_times": ["r²SCAN+rVV10 relaxation, perturbation theory with a field and Allen–Feldman sums in our DFT code (103 atoms): 488 s on 16 vCPUs (AMD EPYC)."]}